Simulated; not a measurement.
{"material": "I4₁md NbP(001) on Pm-3m LaPd₃(100)", "family": "joints between two conductors", "design": {"substrate": "LaPd3", "film": "NbP", "fit": 1}, "method": "One abrupt interface between two stoichiometric slabs in vacuum, at 0 K, with the film strained to the substrate. Indices are on the axes of each space group's standard setting. Each crystal was relaxed beforehand in r²SCAN+rVV10 in VASP. The learned potential PET-MAD ranked its faces and endings, and with D3 chose the arrangement, and but for magnetic metals and some other magnets set the film's thinning and inner displacements and each slab's far face, which DFT holds as they are. On earlier builds of our DFT code (PAW, 480 eV, dipole correction), r²SCAN+rVV10 first relaxed up to 6 Å on each side of the interface, and the same atoms of each slab alone, for up to three pairs of endings. The reported pair is the one that then had the highest work of separation less the cost of its two cuts, which is the potential's less what the bare slabs gain in DFT. The (001) of NbP is cut with its metal outermost. Wherever its bare slab's outer plane isn't yet wholly of P, the method starts that slab again with its outer bilayer slid and turned over, so that each Nb lies over an atom of P in the next bilayer, and each P over one of Nb. The film is then joined to the substrate again. PET-MAD, with D3, tries 48 placings of the two relaxed slabs as rigid bodies, and r²SCAN+rVV10 relaxes the best. That cell ends 0.40 J/m² below the first, so it's reported, and its positions from the learned potential are that placing's. In the reported joined cell, NbP's outer plane is wholly of P. The other bare slab is the search's own, and may not be its lowest.", "check_against_measurements": {"summary": "The works were compared with published values for 30 pairs. The 6 pairs of solid elements, whose values rest on estimated surface energies, were 0.27 J/m² off (root mean square), but the 24 of a metal on a carbide, nitride or boride, mostly measured as liquid drops and then raised by 28% (the median by which the solid metals' calculated surface energies exceed their liquids' measured surface tensions), were 1.3 J/m² too high on average, and their differences hardly beat predicting none (1.15 against 1.26 J/m²). The work functions of 41 faces, nearly all of elements, were 0.31 eV off, and 0.11 eV too low on average. Works between other compounds, and the distance, are unchecked. About a fifth of the library was added after this comparison: most of its magnets, ordered alloys and semimetals, every crystal of over 24 atoms, and those with Pr, Nd or a noble gas.", "properties": {"work of separation": {"bar": "missed, with an error in a change of 1.18 J/m², against a bar of 0.45 and 1.44 for predicting no change", "least_change_taken_as_resolved": "1.45 J/m²"}, "contact potential": {"bar": "missed, with an error in a change of 0.41 eV, against a bar of 0.30 and 0.82 for predicting no change", "least_change_taken_as_resolved": "0.45 eV"}}}, "warnings": ["Nothing tests how far the two crystals would react in time, or whether this interface could be grown. Other faces, endings or oxygen contents can give very different values."], "caution": "Some of these results are doubtful; see the notes after them.", "substrate": {"formula": "LaPd3", "space_group": "Pm-3m", "lattice_lengths_A": [4.184, 4.184, 4.184], "face": "(100)", "cells_in_the_ending": 1, "outer_planes_before_relaxing": "Pd₂, LaPd at 2.1 Å", "on_the_relaxed_bare_face": "each element's outermost atom lies at a depth of 0.0 Å for Pd and 1.9 Å for La", "bare_work_function_eV": 4.8}, "film": {"formula": "NbP", "space_group": "I4_1md", "lattice_lengths_A": [3.334, 3.334, 11.399], "face": "(001)", "cells_in_the_ending": 1, "outer_planes_before_relaxing": "Nb, P at 0.9 Å, Nb at 2.8 Å", "on_the_relaxed_bare_face": "each element's outermost atom lies at a depth of 0.0 Å for P and 0.9 Å for Nb", "note": "The lattice lengths are the unstrained crystal's, and the bare levels the strained film's.", "bare_work_function_eV": 4.58}, "fit": "8 cells of NbP(001) on 5 of LaPd₃(100), with [110] along [012], in 87.5 Å² and 140 atoms; the film is strained by −0.8% and −0.8% in the plane and +0.8% along its normal", "values": {"work_of_separation_J_per_m2": 2.96, "shortest_distance_across_A": 2.3, "contact_potential_eV": -0.23}, "standard_errors": {}, "definitions": {"work_of_separation_J_per_m2": "The energy to part the interface into two relaxed slabs, with the film still strained.", "shortest_distance_across_A": "The shortest distance between an atom of the substrate and one of the film.", "contact_potential_eV": "The film's work function less the substrate's, on the bare faces that join."}, "search": ["the learned potential PET-MAD, with D3's dispersion, relaxed 32 placings of 2 pairs of endings, and has a work of separation of 4.20 J/m² for the first joined cell, against its own bare slabs", "LaPd₃ ends, before relaxing and in one cell of its face, in Pd₂, LaPd at 2.1 Å", "NbP ends, before relaxing and in one cell of its face, in Nb, P at 0.9 Å, Nb at 2.8 Å"], "other_endings": ["ranked 1.45 J/m² behind, before the first pair was started again, was the pair with LaPd₃ ending in LaPd, Pd₂ at 2.1 Å", "only the first pair of endings was started again, so the others' values aren't given"], "bonding": "shortest distance across 2.30 Å (P–Pd, the film's atom first); contacts within 1.17 times their covalent radii and 0.7 Å of both atoms' shortest: P–Pd 19.4 per nm² at 2.30–2.64 Å, Nb–Pd 6.9 per nm² at 2.95–2.98 Å", "structure": {"cell_A": [[4.184, 8.368, 0.0], [-8.368, 4.184, 0.0], [0.0, 0.0, 38.4]], "symbols": "La Pd Pd Pd La Pd Pd Pd La Pd Pd Pd La Pd Pd Pd La Pd Pd Pd La Pd Pd Pd La Pd Pd Pd La Pd Pd Pd La Pd Pd Pd La Pd Pd Pd La Pd Pd Pd La Pd Pd Pd La Pd Pd Pd La Pd Pd Pd La Pd Pd Pd P Nb P Nb P Nb P Nb P Nb P Nb P Nb P Nb P Nb P Nb P Nb P Nb P Nb P Nb P Nb P Nb P Nb P Nb P Nb P Nb P Nb P Nb P Nb P Nb P Nb P Nb P Nb P Nb P Nb P Nb P Nb P Nb P Nb P Nb P Nb P Nb P Nb P Nb P Nb P Nb", "substrate_atoms": 60, "positions_from_the_learned_potential_A": [[-4.18, 4.18, 6.83], [-2.09, 6.27, 7.22], [-4.18, 6.28, 9.04], [-2.09, 4.18, 9.04], [-4.19, 4.18, 11.17], [-2.09, 6.27, 11.15], [-4.14, 6.3, 13.21], [-2.12, 4.23, 13.21], [-4.35, 4.26, 15.5], [-2.1, 6.27, 15.26], [-4.12, 6.42, 17.33], [-2.23, 4.26, 17.33], [-4.18, 8.37, 6.83], [-2.09, 10.46, 7.22], [-4.18, 10.46, 9.04], [-2.09, 8.36, 9.04], [-4.19, 8.37, 11.17], [-2.09, 10.46, 11.15], [-4.17, 10.48, 13.2], [-2.07, 8.32, 13.21], [-4.11, 8.53, 15.5], [-1.99, 10.42, 15.02], [2.62, 6.93, 17.47], [-1.95, 8.3, 17.32], [-8.37, 4.18, 6.83], [-6.28, 6.27, 7.22], [0.0, 2.09, 9.04], [-6.28, 4.18, 9.04], [4.18, 8.37, 11.17], [-6.28, 6.27, 11.15], [-0.03, 2.07, 13.2], [-6.3, 4.2, 13.2], [4.18, 8.37, 15.56], [-6.24, 6.38, 15.02], [-6.81, 5.63, 17.48], [-2.74, 11.0, 17.47], [0.0, 4.18, 6.83], [2.09, 6.27, 7.22], [0.0, 6.28, 9.04], [-6.28, 8.36, 9.04], [-0.01, 4.18, 11.17], [2.09, 6.27, 11.15], [-0.05, 6.25, 13.21], [2.09, 4.18, 13.15], [-0.08, 4.02, 15.5], [2.04, 6.17, 15.02], [-0.07, 6.14, 17.32], [2.09, 4.19, 17.28], [0.0, 8.37, 6.83], [-2.09, 2.09, 7.22], [0.0, 10.46, 9.04], [2.09, 8.36, 9.04], [-0.01, 8.37, 11.17], [-2.09, 2.09, 11.15], [-0.0, 10.46, 13.15], [2.11, 8.34, 13.2], [0.16, 8.29, 15.5], [-2.2, 2.13, 15.02], [-4.18, 2.09, 17.28], [-1.44, 1.56, 17.48], [-4.51, 10.64, 31.57], [-2.42, 9.59, 30.66], [3.33, 8.02, 28.73], [-2.94, 11.16, 27.75], [1.76, 7.5, 25.85], [-4.52, 10.64, 24.89], [2.28, 5.93, 23.0], [-3.99, 9.07, 22.1], [-0.85, 10.11, 19.38], [0.19, 1.75, 20.27], [-6.6, 6.45, 31.57], [-4.51, 5.41, 30.66], [1.24, 3.84, 28.73], [-5.03, 6.98, 27.75], [-0.33, 3.32, 25.85], [-6.61, 6.45, 24.89], [0.19, 1.75, 23.0], [-6.09, 4.88, 22.1], [3.33, 8.02, 19.38], [-5.04, 6.98, 20.27], [-3.46, 7.5, 31.57], [-1.37, 6.45, 30.66], [-3.99, 9.07, 28.73], [-1.9, 8.02, 27.75], [-5.56, 8.55, 25.85], [-3.47, 7.5, 24.89], [-5.04, 6.98, 23.0], [-2.95, 5.93, 22.1], [-6.08, 4.88, 19.38], [1.24, 9.07, 20.27], [-0.33, 8.54, 31.57], [1.77, 7.5, 30.66], [-0.85, 10.11, 28.73], [1.24, 9.07, 27.75], [-2.42, 9.59, 25.85], [-0.33, 8.55, 24.89], [-1.9, 8.02, 23.0], [0.19, 6.98, 22.1], [-3.99, 9.07, 19.38], [2.28, 5.93, 20.27], [-5.56, 3.31, 31.57], [-3.46, 2.27, 30.66], [-6.08, 4.88, 28.73], [-3.99, 3.84, 27.75], [-7.65, 4.36, 25.85], [-5.56, 3.32, 24.89], [-2.95, 11.16, 23.0], [-0.86, 10.11, 22.1], [0.19, 6.98, 19.38], [-3.99, 3.84, 20.27], [-2.42, 4.36, 31.57], [-0.32, 3.31, 30.66], [-2.94, 5.93, 28.73], [-0.85, 4.89, 27.75], [-4.52, 5.41, 25.85], [-2.42, 4.36, 24.89], [-3.99, 3.84, 23.0], [-1.9, 2.79, 22.1], [1.24, 3.84, 19.38], [-1.9, 8.02, 20.27], [0.72, 5.41, 31.57], [-5.55, 8.54, 30.66], [0.2, 6.98, 28.73], [2.29, 5.93, 27.75], [-1.38, 6.45, 25.85], [0.71, 5.41, 24.89], [-0.86, 4.88, 23.0], [1.24, 3.84, 22.1], [-1.9, 2.79, 19.38], [-0.86, 4.88, 20.27], [-1.37, 1.22, 31.57], [-7.64, 4.36, 30.66], [-1.9, 2.79, 28.73], [0.2, 1.75, 27.75], [-3.47, 2.27, 25.85], [-1.38, 1.22, 24.89], [1.24, 9.07, 23.0], [3.33, 8.02, 22.1], [-2.95, 5.93, 19.38], [-2.95, 11.16, 20.27]], "relaxed_positions_A": [[-4.18, 4.18, 6.83], [-2.09, 6.27, 7.22], [-4.18, 6.28, 9.04], [-2.09, 4.18, 9.04], [-4.19, 4.18, 11.17], [-2.09, 6.27, 11.15], [-4.17, 6.28, 13.17], [-2.01, 4.14, 13.21], [-4.16, 4.13, 15.19], [-2.1, 6.17, 15.13], [-4.21, 6.25, 17.29], [-2.35, 4.16, 17.55], [-4.18, 8.37, 6.83], [-2.09, 10.46, 7.22], [-4.18, 10.46, 9.04], [-2.09, 8.36, 9.04], [-4.19, 8.37, 11.17], [-2.09, 10.46, 11.15], [-4.17, 10.46, 13.25], [-2.07, 8.33, 13.21], [-4.09, 8.35, 15.31], [-2.03, 10.44, 15.15], [1.65, 7.32, 17.69], [-2.48, 9.49, 17.71], [-8.37, 4.18, 6.83], [-6.28, 6.27, 7.22], [0.0, 2.09, 9.04], [-6.28, 4.18, 9.04], [4.18, 8.37, 11.17], [-6.28, 6.27, 11.15], [0.02, 2.07, 13.31], [-6.33, 4.16, 13.21], [4.21, 8.26, 15.61], [-6.22, 6.23, 15.13], [-6.94, 6.38, 17.7], [-1.81, 12.16, 17.44], [0.0, 4.18, 6.83], [2.09, 6.27, 7.22], [0.0, 6.28, 9.04], [-6.28, 8.36, 9.04], [-0.01, 4.18, 11.17], [2.09, 6.27, 11.15], [0.03, 6.21, 13.27], [2.07, 4.16, 13.26], [0.05, 4.15, 15.7], [2.13, 6.19, 15.2], [-1.44, 6.75, 17.69], [2.68, 4.69, 17.66], [0.0, 8.37, 6.83], [-2.09, 2.09, 7.22], [0.0, 10.46, 9.04], [2.09, 8.36, 9.04], [-0.01, 8.37, 11.17], [-2.09, 2.09, 11.15], [0.03, 10.4, 13.18], [2.13, 8.33, 13.27], [0.0, 8.28, 15.36], [-2.08, 2.08, 15.17], [-3.99, 1.89, 17.36], [-1.3, 1.49, 17.69], [-4.6, 10.68, 31.57], [-2.5, 9.64, 30.67], [3.25, 8.07, 28.73], [-3.03, 11.21, 27.75], [1.67, 7.55, 25.86], [-4.6, 10.68, 24.89], [2.2, 5.97, 23.0], [-4.08, 9.12, 22.11], [-0.92, 10.15, 19.4], [0.1, 1.79, 20.3], [-6.69, 6.5, 31.57], [-4.59, 5.45, 30.67], [1.16, 3.88, 28.73], [-5.12, 7.02, 27.75], [-0.42, 3.36, 25.86], [-6.69, 6.5, 24.89], [0.1, 1.79, 23.0], [-6.17, 4.93, 22.11], [3.31, 8.07, 19.26], [-5.14, 7.04, 20.2], [-3.55, 7.54, 31.57], [-1.46, 6.5, 30.67], [-4.07, 9.11, 28.73], [-1.98, 8.07, 27.75], [-5.65, 8.59, 25.86], [-3.56, 7.54, 24.89], [-5.13, 7.03, 22.99], [-3.04, 5.98, 22.11], [-6.19, 4.94, 19.42], [1.17, 9.11, 20.22], [-0.41, 8.59, 31.57], [1.68, 7.54, 30.67], [-0.94, 10.16, 28.73], [1.16, 9.11, 27.75], [-2.51, 9.64, 25.86], [-0.42, 8.59, 24.89], [-1.99, 8.06, 23.0], [0.1, 7.02, 22.11], [-4.08, 9.12, 19.34], [2.2, 5.98, 20.27], [-5.64, 3.36, 31.57], [-3.55, 2.31, 30.67], [-6.17, 4.93, 28.73], [-4.07, 3.88, 27.75], [-7.74, 4.41, 25.86], [-5.65, 3.36, 24.89], [-3.04, 11.21, 22.99], [-0.93, 10.16, 22.12], [0.1, 7.03, 19.38], [-4.09, 3.89, 20.27], [-2.5, 4.41, 31.57], [-0.41, 3.36, 30.67], [-3.03, 5.97, 28.73], [-0.94, 4.93, 27.75], [-4.6, 5.45, 25.86], [-2.51, 4.41, 24.89], [-4.08, 3.89, 23.0], [-1.99, 2.84, 22.13], [1.07, 3.91, 19.29], [-1.99, 8.07, 20.29], [0.63, 5.45, 31.57], [-5.64, 8.59, 30.67], [0.11, 7.02, 28.73], [2.2, 5.98, 27.75], [-1.46, 6.5, 25.86], [0.63, 5.45, 24.89], [-0.94, 4.93, 22.99], [1.15, 3.88, 22.09], [-1.98, 2.87, 19.44], [-0.95, 4.95, 20.26], [-1.46, 1.27, 31.57], [-7.73, 4.41, 30.67], [-1.98, 2.84, 28.73], [0.11, 1.79, 27.75], [-3.56, 2.32, 25.86], [-1.46, 1.27, 24.89], [1.15, 9.1, 22.99], [3.24, 8.06, 22.09], [-3.05, 5.98, 19.32], [-3.04, 11.21, 20.23]], "largest_force_eV_per_A": 0.041}, "notes_on_the_results": {"warnings": ["The joined cell has rearranged, moving an atom of Pd in LaPd₃ by 2.9 Å and an atom of Nb in NbP by 2.0 Å, and another search could end elsewhere.", "Alone, the slab of LaPd₃ has rearranged, moving an atom of Pd by 1.5 Å. Its bare levels are that slab's, and the work is measured against it.", "Alone, the slab of NbP has rearranged, moving an atom of Nb by 2.0 Å, much as in the joined cell. Its bare levels are that slab's, and the work is measured against it.", "The new slab is one more start, and not a search of the face's reconstructions, and the second joined cell is one more placing. A lower joined cell would have a higher work, and could have another line-up and dipole. The comparison with measurements had each search's own bare slabs and joined cell, so it doesn't test a work that is found this way.", "The pairs of endings were ranked before this one was started again, and another could come first if it were too. The standard errors don't allow for that, or for a tie between endings."]}, "run_times": ["structure search with the learned potential PET-MAD and D3 (140 atoms): 165 s on 16 vCPUs (AMD EPYC).", "r²SCAN+rVV10 relaxation of a slab in our DFT code, 5 runs (60 to 140 atoms): 40 to 406 s each on 16 vCPUs (AMD EPYC).", "r²SCAN+rVV10 single point of a slab in our DFT code, 5 runs (60 to 140 atoms): 34 to 400 s each on 16 vCPUs (AMD EPYC).", "r²SCAN+rVV10 single point of a slab in our DFT code, 2 runs (140 atoms): 203 to 267 s each on 16 vCPUs (AMD EPYC).", "r²SCAN+rVV10 single point of a slab in our DFT code, 3 runs (60 to 80 atoms): 69 to 94 s each on 8 vCPUs (AMD EPYC).", "r²SCAN+rVV10 relaxation of a slab in our DFT code (80 atoms): 84 s on 8 vCPUs (AMD EPYC).", "search of a film's placings with the learned potential PET-MAD and D3 (140 atoms): 61 s on 16 vCPUs (Intel Xeon).", "r²SCAN+rVV10 relaxation of a slab in our DFT code (140 atoms): 371 s on 16 vCPUs (AMD EPYC)."]}